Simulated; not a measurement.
{"formula": "NiMnV2O7", "space_group": "C2", "property": "band gap", "method": {"name": "HSE06, without phonons or spin–orbit coupling", "program": "dft", "known_error": "In our tests on 44 magnetic insulators of 3d metals, HSE06 missed the measured gap, mostly an edge of absorption, by 0.7 eV on average, and was usually too wide."}, "notes": ["Whether the gap is direct is judged in the zone of the magnetic cell, which is twice as large as the crystal's primitive cell and folds its bands.", "The remaining notes are on the crystal's structure and ground state.", "r²SCAN+U can choose the wrong magnetic order, or give one to a crystal that really has none."], "structure": {"cell": {"a": 6.437, "b": 8.61, "c": 4.966, "beta": 102.45}, "sites": [["Ni", "2a", 0, 0, 0], ["Mn", "2a", 0, 0.371, 0], ["V", "4c", 0.2407, 0.6738, 0.399], ["O", "2b", 0, 0.6416, 0.5], ["O", "4c", 0.0843, 0.1835, 0.2786], ["O", "4c", 0.2084, 0.8427, 0.2259], ["O", "4c", 0.2543, 0.0146, 0.8092]], "relaxed_in": "r²SCAN+U (U = 2.4 eV on Ni, 1.7 eV on Mn and 1 eV on V)", "starting_structure": "a calculated one from the Open Quantum Materials Database"}, "values": {"band_gap_eV": 2.44, "gap_type": "indirect", "least_direct_gap_eV": 2.49, "sizes_of_the_largest_moments_within_atomic_spheres_μB": {"Mn": 4.12, "Ni": 1.72}}, "ground_state": {"method": "r²SCAN+U", "program": "dft", "energy_above_hull_meV_per_atom": 24, "band_gap_eV": 1.58, "magnetic_order": "antiferromagnetic"}, "run_times": {"this_property": ["HSE06 single point with band energies (22 atoms, 30 k-points, bands at 6 k-points, spin-polarised): 62 s on 16 vCPUs (AMD EPYC)."]}}